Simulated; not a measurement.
{"formula": "RaPdCl6", "space_group": "R-3m", "property": "relaxed structure and formation energy", "method": {"name": "r²SCAN+rVV10", "program": "dft", "known_error": "On compounds with a large volume per atom in our tests, it missed measured formation enthalpies by 0.06 eV per atom and volumes by 1.7% on average."}, "notes": ["A learned potential took the relaxation's first steps, and DFT finished it. No distortion of lower symmetry was looked for, except any that an order of spins or orbitals brings, so the crystal may be unstable against one.", "The values with spin–orbit coupling rest on a further run, with no atom moved. All the others leave it out.", "The hull is built from a list of measured and predicted phases of these elements, in the same method. Most of those were relaxed by a learned potential and then loosely by DFT, which in a few left the potential's cell as it was.", "In our tests the cohesive energies of 22 transition metals missed by 0.4 eV per atom on average, and a compound carries its elements' errors in proportion.", "The formation energy is relative to bcc Ra, fcc Pd (ferromagnetic in r²SCAN+rVV10, unlike the real metal; the moments lower that metal by about 10 meV per Pd atom) and Cl₂ molecules.", "Our list of phases has no other structure of this formula, so none was compared.", "Nearly all the compounds of Ra from which the hull is built are copies of like elements' compounds, so a missing competing phase is likelier than usual.", "Radium has no stable isotope, so this crystal is radioactive."], "caution": "Some of these results are doubtful; see the notes after them.", "values": {"formation_energy_eV_per_atom": -1.499, "energy_above_hull_meV_per_atom": 0, "cohesive_energy_eV_per_atom": 3.25, "band_gap_eV": 0.87, "gap_is_direct": true, "least_direct_gap_eV": 0.87, "density_g_per_cm3": 4.41, "volume_Å3_per_atom": 25.69, "magnetic_order": "none", "formation_energy_with_spin_orbit_eV_per_atom": -1.498, "band_gap_with_spin_orbit_eV": 0.86, "least_direct_gap_with_spin_orbit_eV": 0.86, "dimensions_of_bonding": 3, "is_polar": false, "nearest_neighbours_Å": {"Pd–Cl": 2.33, "Ra–Cl": 3.29}, "neighbours": {"Ra": "12 Cl (6 at 3.29 and 6 at 3.52 Å)", "Pd": "6 Cl at 2.33 Å [PdCl₆ octahedron]", "Cl": "1 Pd at 2.33 Å and 2 Ra at 3.29 and 3.52 Å"}, "lowest_mixture_of_other_formulas": [{"formula": "RaPdCl5", "space_group": "Immm", "share_of_atoms": 0.875, "formation_energy_eV_per_atom": -1.668, "structure_is_by_analogy": true}, {"formula": "Cl2", "space_group": "Cmce", "share_of_atoms": 0.125, "formation_energy_eV_per_atom": -0.207, "structure_is_from": "the Materials Project"}], "energy_above_that_mixture_meV_per_atom": -13}, "structure": {"cell": {"a": 9.349, "c": 8.145}, "sites": [["Ra", "3a", 0, 0, 0], ["Pd", "3b", 0, 0, 0.5], ["Cl", "18h", 0.1161, 0.8839, 0.6686]], "relaxed_in": "r²SCAN+rVV10", "before_relaxation": {"source": "a guess, made by putting other elements into another crystal's structure, with its cell estimated from like compounds, by learned potentials and a fit to DFT's volumes", "space_group": "R-3m", "cell": {"a": 9.609, "c": 8.113}, "sites": [["Ra", "3a", 0, 0, 0], ["Pd", "3b", 0, 0, 0.5], ["Cl", "18h", 0.1134, 0.8866, 0.6719]]}}, "notes_on_the_results": {"notes": ["Through its 12 Cl, Ra shares faces with 2 Pd, edges with 6 Ra, and corners with 6 Pd. Through its 6 Cl, Pd shares faces with 2 Ra, and corners with 6 Ra.", "The relaxed crystal is itself among the listed phases, one built by analogy with a form of BaPdCl₆.", "No moments survive from a start with parallel spins.", "The band gap is direct, at Γ.", "In our tests on compounds of Rh, Ir, Pd, Pt or Au with oxygen or a halogen, so narrow a gap in r²SCAN+rVV10 was typically 45 to 65% narrower than HSE06's, which may itself be too wide."]}, "run_times": {"relaxation_and_ground_state": ["The learned potential PET-MAD, first guess at the structure, which DFT may not use (8 atoms): 12 s on 4 vCPUs (AMD EPYC).", "r²SCAN+rVV10 single point, 4 runs (8 atoms): from 16 s (4×4×4 k-mesh) to 37 s (54 k-points, spin-polarised) on 4 vCPUs (Intel Xeon), summing to 1.7 min.", "r²SCAN+rVV10 relaxation (8 atoms, 100 k-points, 9 steps): 2.2 min on 4 vCPUs (Intel Xeon).", "r²SCAN+rVV10 single point with band energies (8 atoms, 5×5×5 k-mesh, bands at 82 k-points): 10 s on 16 vCPUs (Intel Xeon).", "r²SCAN+rVV10 single point with band energies (8 atoms, 5×5×5 k-mesh, bands at 18 k-points): 24 s on 4 vCPUs (Intel Xeon).", "r²SCAN+rVV10+SOC single point with band energies (8 atoms, 4×4×4 k-mesh, bands at 9 k-points): 51 s on 16 vCPUs (Intel Xeon).", "Together these used 34 vCPU-minutes."]}}